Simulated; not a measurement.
{"formula": "Pd5ZnAs", "space_group": "P4/mmm", "property": "relaxed structure and formation energy", "method": {"name": "r²SCAN", "program": "dft", "known_error": "On alloys and other crystals with few anions or none in our tests, it missed measured formation enthalpies by 0.05 eV per atom and volumes by 1.5% on average. Its competing phases and elements may have used one too. Put on one zero, their energies agreed within 0.13 meV per atom in nine of ten, but about one magnetic run in fifty ended in another state."}, "notes": ["A learned potential took the relaxation's first steps, and DFT finished it. No distortion of lower symmetry was looked for, except any that an order of spins or orbitals brings, so the crystal may be unstable against one.", "The hull is built from a list of measured and predicted phases of these elements, in the same method. Most of those were relaxed by a learned potential and then loosely by DFT, which in a few left the potential's cell as it was.", "In our tests the cohesive energies of 22 transition metals missed by 0.4 eV per atom on average, and a compound carries its elements' errors in proportion.", "The states at the Fermi level are averaged over about 0.1 eV.", "A label such as Pd1 counts that element's sites, in the structure's order.", "Our list of phases has no other structure of this formula, so none was compared."], "values": {"formation_energy_eV_per_atom": -0.427, "energy_above_hull_meV_per_atom": 0, "cohesive_energy_eV_per_atom": 3.98, "band_gap_eV": 0.0, "states_at_fermi_level_per_eV_per_atom": 0.31, "unenhanced_sommerfeld_coefficient_mJ_per_K2_per_mol_of_atoms": 0.72, "density_g_per_cm3": 10.37, "volume_Å3_per_atom": 15.37, "magnetic_order": "none", "dimensions_of_bonding": 3, "is_polar": false, "nearest_neighbours_Å": {"Pd–As": 2.49, "Pd–Pd": 2.76, "Pd–Zn": 2.76}, "neighbours": {"Pd1": "8 Pd at 2.76 Å and 4 Zn at 2.80 Å [cuboctahedron]", "Pd2": "2 As at 2.49 Å (105° apart), 7 Pd (2 at 2.76, 4 at 2.80 and 1 at 3.02 Å) and 2 Zn at 2.76 Å", "Zn": "12 Pd (8 at 2.76 and 4 at 2.80 Å) [cuboctahedron]", "As": "8 Pd at 2.49 Å [AsPd₈ cube]"}, "shortest_distances_of_other_pairs_Å": {"Zn–Zn": 3.96}, "lowest_mixture_of_other_formulas": [{"formula": "Pd3As", "space_group": "I-4", "share_of_atoms": 0.571, "formation_energy_eV_per_atom": -0.368, "structure_is_from": "the Materials Project"}, {"formula": "Pd2Zn", "space_group": "Pnma", "share_of_atoms": 0.429, "formation_energy_eV_per_atom": -0.48, "structure_is_from": "the Materials Project"}], "energy_above_that_mixture_meV_per_atom": -11}, "structure": {"cell": {"a": 3.96, "c": 6.862}, "sites": [["Pd", "1a", 0, 0, 0], ["Pd", "4i", 0, 0.5, 0.2798], ["Zn", "1c", 0.5, 0.5, 0], ["As", "1b", 0, 0, 0.5]], "relaxed_in": "r²SCAN", "before_relaxation": {"source": "a calculated one, made by putting other elements into a structure from the Materials Project or the Crystallography Open Database and relaxing it with the learned potential PET-OMat", "space_group": "P4/mmm", "cell": {"a": 3.993, "c": 6.924}, "sites": [["Pd", "1a", 0, 0, 0], ["Pd", "4i", 0, 0.5, 0.2807], ["Zn", "1c", 0.5, 0.5, 0], ["As", "1b", 0, 0, 0.5]]}}, "notes_on_the_results": {"notes": ["The formation energy is relative to fcc Pd (ferromagnetic in r²SCAN, unlike the real metal; the moments lower it by about 10 meV per atom), hcp Zn and black As (not its usual form).", "The relaxed crystal is itself among the listed phases, one built by analogy with a form of Pt₅ZnAs.", "No lower state came from starting with parallel spins."]}, "run_times": {"relaxation_and_ground_state": ["The learned potential PET-MAD, first guess at the structure, which DFT may not use (7 atoms): 14 s on 4 vCPUs (AMD EPYC).", "r²SCAN single point, 5 runs (7 atoms): from 8 s (96 k-points, spin-polarised) to 12 s (810 k-points) on 4 vCPUs (AMD EPYC), summing to 52 s.", "r²SCAN relaxation (7 atoms, 384 k-points, 4 steps): 17 s on 4 vCPUs (AMD EPYC).", "r²SCAN relaxation (7 atoms, 810 k-points, 4 steps): 8 s on 16 vCPUs (AMD EPYC).", "r²SCAN single point with band energies (7 atoms, 392 k-points, bands at 205 k-points): 16 s on 4 vCPUs (AMD EPYC).", "Together these used 8.7 vCPU-minutes."]}}